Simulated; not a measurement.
{"formula": "LiAl(IO3)4", "space_group": "P-1", "property": "electric field gradients and quadrupole couplings", "method": {"name": "r²SCAN+rVV10", "program": "dft", "known_error": "In our tests on 74 crystals, 83 quadrupole couplings of various elements lay typically 10% from the measured ones, and within 25% four times in five, though small ones can be far off."}, "notes": ["The gradients are for atoms at rest. Vzz is the tensor's principal value of largest size. A coupling is the size of eQVzz/h, for the isotope's tabulated quadrupole moment Q (Stone, IAEA, INDC(NDS)-0833, 2021). A site's number counts its element's sites in the structure's order.", "Spin–orbit coupling is left out, which can move the gradients at and beside I. In our tests it moved some heavy elements' by next to nothing, and Bi's in Bi₂Se₃ by over half.", "The remaining notes are on the crystal's structure and ground state.", "The gap in r²SCAN+rVV10 is typically 20 to 30% too narrow, by our tests."], "caution": "Some of these results are doubtful; see the notes after them.", "values": {"sites": {"Li": {"Vzz_1e21_V_per_m2": 0.106, "asymmetry": 0.92, "isotope": "7Li", "quadrupole_coupling_size_MHz": 0.103, "highest_NQR_line_MHz": 0.058}, "Al": {"Vzz_1e21_V_per_m2": -0.95, "asymmetry": 0.67, "isotope": "27Al", "quadrupole_coupling_size_MHz": 3.37, "highest_NQR_line_MHz": 0.943}, "I1": {"Vzz_1e21_V_per_m2": -55.9, "asymmetry": 0.19, "Vzz_axis": "at 55° to its shortest bond (to O)", "isotope": "127I", "quadrupole_coupling_size_MHz": 930, "highest_NQR_line_MHz": 277}, "I2": {"Vzz_1e21_V_per_m2": -57.5, "asymmetry": 0.41, "Vzz_axis": "at 53° to its shortest bond (to O)", "isotope": "127I", "quadrupole_coupling_size_MHz": 957, "highest_NQR_line_MHz": 278}, "O1": {"Vzz_1e21_V_per_m2": 14.5, "asymmetry": 0.27, "isotope": "17O", "quadrupole_coupling_size_MHz": 8.99, "highest_NQR_line_MHz": 2.66}, "O2": {"Vzz_1e21_V_per_m2": 14.9, "asymmetry": 0.24, "isotope": "17O", "quadrupole_coupling_size_MHz": 9.25, "highest_NQR_line_MHz": 2.74}, "O3": {"Vzz_1e21_V_per_m2": 15.0, "asymmetry": 0.29, "isotope": "17O", "quadrupole_coupling_size_MHz": 9.26, "highest_NQR_line_MHz": 2.73}, "O4": {"Vzz_1e21_V_per_m2": 13.5, "asymmetry": 0.32, "isotope": "17O", "quadrupole_coupling_size_MHz": 8.38, "highest_NQR_line_MHz": 2.47}, "O5": {"Vzz_1e21_V_per_m2": 13.0, "asymmetry": 0.25, "isotope": "17O", "quadrupole_coupling_size_MHz": 8.05, "highest_NQR_line_MHz": 2.38}, "O6": {"Vzz_1e21_V_per_m2": 14.2, "asymmetry": 0.18, "isotope": "17O", "quadrupole_coupling_size_MHz": 8.77, "highest_NQR_line_MHz": 2.61}}}, "structure": {"cell": {"a": 4.766, "b": 6.23, "c": 8.278, "alpha": 85.79, "beta": 90, "gamma": 88.24}, "sites": [["Li", "1a", 0, 0, 0], ["Al", "1c", 0, 0.5, 0], ["I", "2i", 0.0043, 0.7882, 0.6619], ["I", "2i", 0.494, 0.7206, 0.2486], ["O", "2i", 0.1394, 0.7376, 0.872], ["O", "2i", 0.1912, 0.0384, 0.6173], ["O", "2i", 0.233, 0.2861, 0.9051], ["O", "2i", 0.2514, 0.6094, 0.5692], ["O", "2i", 0.2658, 0.5192, 0.1679], ["O", "2i", 0.3037, 0.9589, 0.1697]], "relaxed_in": "r²SCAN+rVV10", "starting_structure": "a guess, made by putting other elements into another crystal's structure, and relaxing or resizing it with learned potentials"}, "ground_state": {"method": "r²SCAN+rVV10", "program": "dft", "energy_above_hull_meV_per_atom": 0, "magnetic_order": "none"}, "notes_on_the_results": {"notes": ["By Löwdin's projections, I1's p orbital along the axis of Vzz holds 1.14 electrons, and the two across it 0.84 each on average; I2's p orbital along the axis of Vzz holds 1.13 electrons, and the two across it 0.82 each on average. These counts move charge from anions to cations, so they compare only between sites with like neighbours, and to about 0.03 electron. In our tests such counts followed large changes of a gradient, but not always those of about 10%.", "Where the asymmetry is near 1, Vzz's sign and axis say little."]}, "run_times": {"this_property": ["r²SCAN+rVV10 single point with electric field gradients (18 atoms, 160 k-points): 9 s on 16 vCPUs (AMD EPYC).", "r²SCAN+rVV10 single point (18 atoms, 160 k-points): 22 s on 16 vCPUs (AMD EPYC).", "Together these used 8.3 vCPU-minutes."]}}